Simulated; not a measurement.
{"material": "amorphous Ta₅₅Ba₁₉Ge₁₅Si₁₁ oxide", "nominal_atomic_percent": {"Ba": 6.16, "Ge": 4.86, "O": 67.59, "Si": 3.57, "Ta": 17.83}, "how_its_cells_were_made": "The learned potential PET-MAD-S 1.6 cooled 6 melts of about 101 atoms (starting temperature 4000 to 4400 K) at 88 to 97 K/ps, with its pressure corrected to DFT's, to 45% of their starting temperature, and then to 300 K in a few ps. VASP, in r²SCAN+rVV10 without spin, then relaxed each glass's atoms and volume at 0 K. Springs kept the hot anions from pairing. So fast a quench leaves more disorder than a real glass has, and the composition may really crystallise or unmix.", "cell": "Number 5 of 6. One cell's values scatter about the glass's.", "atoms_in_the_cell": {"Ba": 6, "Ge": 5, "O": 69, "Si": 4, "Ta": 18}, "structure": {"method": "A learned potential's quench, last relaxed in r²SCAN+rVV10 by our DFT code.", "cubic_cell_side_angstrom": 11.557, "positions_angstrom": {"Ba": [[8.48, 1.3, 4.53], [4.14, 3.56, 4.56], [3.08, 9.59, 0.71], [4.04, 2.04, 0.31], [8.74, 5.42, 3.78], [0.3, 4.13, 10.41]], "Ge": [[5.47, 6.65, 1.86], [1.36, 5.83, 3.9], [5.69, 7.03, 5.01], [0.34, 10.96, 2.64], [1.93, 0.74, 9.5]], "O": [[4.91, 3.82, 9.93], [11.22, 5.64, 6.64], [5.54, 5.62, 5.99], [2.32, 9.44, 6.3], [11.21, 8.13, 6.0], [2.51, 3.09, 6.84], [9.95, 8.09, 0.79], [7.5, 6.68, 10.59], [0.85, 10.18, 4.3], [6.89, 5.48, 8.57], [2.62, 5.1, 2.84], [4.42, 8.23, 4.63], [8.48, 5.43, 6.52], [10.11, 10.45, 10.95], [8.39, 0.81, 0.55], [7.84, 9.44, 11.52], [5.17, 3.52, 7.27], [1.22, 4.12, 4.67], [6.87, 1.37, 9.29], [2.05, 0.06, 2.45], [1.25, 7.17, 8.02], [7.13, 3.57, 5.15], [7.62, 3.55, 10.63], [5.89, 10.19, 5.41], [0.5, 9.42, 1.73], [3.71, 8.19, 8.14], [5.66, 5.96, 3.47], [8.08, 2.96, 2.49], [11.31, 0.47, 1.32], [0.71, 1.35, 5.37], [1.64, 7.36, 2.68], [3.93, 7.05, 1.2], [10.19, 8.33, 3.51], [2.21, 7.27, 10.83], [7.12, 8.04, 4.6], [6.03, 5.37, 0.78], [7.09, 10.43, 7.9], [6.01, 8.32, 2.11], [5.59, 11.35, 0.41], [1.77, 0.26, 7.83], [7.16, 10.75, 2.83], [11.23, 6.0, 3.39], [9.78, 5.33, 9.03], [3.02, 0.22, 5.0], [2.32, 2.48, 9.66], [4.32, 10.51, 3.06], [2.87, 11.46, 10.64], [9.13, 5.15, 1.19], [0.4, 6.2, 0.79], [4.48, 10.69, 7.54], [1.79, 6.61, 5.44], [10.34, 2.71, 0.47], [8.24, 3.24, 7.95], [10.33, 11.09, 3.55], [9.42, 1.76, 9.79], [8.34, 7.88, 7.5], [4.31, 1.45, 8.53], [9.51, 8.15, 9.79], [2.78, 5.03, 8.76], [2.56, 4.43, 0.25], [8.74, 10.03, 5.49], [4.11, 1.61, 2.94], [11.45, 3.28, 7.86], [5.8, 8.02, 6.76], [11.18, 10.73, 6.44], [6.42, 1.21, 6.38], [0.3, 0.95, 10.14], [4.66, 6.53, 9.98], [10.23, 3.33, 5.63]], "Si": [[0.62, 6.97, 6.54], [9.4, 9.0, 11.15], [3.35, 0.28, 3.42], [8.05, 2.46, 9.42]], "Ta": [[11.3, 7.65, 2.1], [1.43, 11.15, 6.08], [9.94, 4.36, 7.22], [0.73, 3.03, 6.07], [2.82, 6.86, 9.14], [8.67, 3.47, 0.84], [5.86, 9.56, 3.61], [3.66, 3.26, 8.44], [10.4, 0.76, 11.28], [6.8, 4.34, 6.75], [10.55, 9.62, 4.94], [8.51, 6.72, 9.03], [7.26, 10.96, 0.91], [5.88, 0.49, 7.89], [2.27, 6.0, 1.09], [7.4, 9.19, 6.56], [5.99, 5.37, 10.35], [4.15, 9.18, 6.59]]}}, "density": {"method": "The volume that VASP's r²SCAN+rVV10 gave after the learned potential's quench.", "known_error": "It was 4% from the measured density (root mean square) in 45 oxide glasses and dense films.", "g_per_cm3": 6.09}, "thermal_conductivity": {"method": "Calculated by the harmonic theory of Allen and Feldman, in r²SCAN+rVV10 without spin, by our plane-wave PAW DFT code. That relaxed the cell's atoms again at its volume, to 0.003 eV/Å, and found its force constants by perturbation theory, at 500 eV and Γ. They were interpolated to 4×4×4 wavevectors, with the long-ranged forces of the Born charges. A mode's diffusivity sums its couplings to the others by the heat flux, and we gave that sum's delta function a Gaussian's standard deviation of 1.1 meV, which is four spacings of the lower half of the modes. The modes have Bose–Einstein statistics, and the structure is frozen at every temperature. Anharmonicity, the long free paths of sound waves, any electrons' heat and a film's interfaces are left out.", "known_error": "It usually reads low, and it failed its check on films. For about 55 bulk oxide glasses at room temperature, it gave a median 0.8 of the measured value, and 0.65 to 1.1 for eight in ten. About a quarter of those were measured as diffusivities, which we multiplied by our own heat capacities. For 19 oxide and nitride films the median was 0.8 too, but that range was 0.5 to 1.6, and it predicted the changes between one laboratory's films no better than assuming none. In–Zn and In–Ga–Zn oxides read 0.45 to 0.75, and no oxide of Hf or Zr could be checked. Other temperatures are nearly unchecked, and the cold values can be much lower still, as Si₃N₄'s was at 100 K.", "at_300_k_w_per_m_k": 0.539, "along_x_y_and_z_at_300_k_w_per_m_k": [0.531, 0.529, 0.557], "by_temperature_w_per_m_k": {"100 K": 0.303, "150 K": 0.392, "200 K": 0.456, "250 K": 0.503, "300 K": 0.539, "400 K": 0.588, "500 K": 0.617, "600 K": 0.636}}, "dielectric_response": {"method": "Perturbation theory in r²SCAN+rVV10 by our DFT code, on a shifted 2×2×2 mesh, with the ions' part from the harmonic modes at Γ. One soft mode can dominate that part in a cell.", "known_error": "These weren't themselves checked against measurements. In 356 oxide cells both constants were a median 2% above those of a method in VASP, whose static constant erred by about 25% against measured oxides. That one was 1.6 to 1.8 times too high for five of nine films with much La or Zr, and only 0.4 to 0.6 of the four highest measured constants, those of Nb₂O₅, SrTa₂O₆, LaLuO₃ and a bismuth borate.", "electronic_dielectric_constant": 3.51, "static_dielectric_constant": 12.9, "mean_born_charges_e": {"Ba": 2.83, "Ge": 3.74, "O": -2.19, "Si": 3.81, "Ta": 5.57}}, "run_times": ["r²SCAN+rVV10 relaxation, perturbation theory with a field and Allen–Feldman sums in our DFT code (102 atoms): 648 s on 16 vCPUs (AMD EPYC)."]}